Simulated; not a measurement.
{"formula": "KAl(BH4)4", "space_group": "Fddd", "property": "infrared spectrum", "method": {"name": "r²SCAN, from the harmonic vibrations at Γ and the Born charges", "program": "dft", "known_error": "In our tests of r²SCAN on 200 measured infrared and Raman lines of 41 crystals, half of the frequencies were within 1.6% and nine in ten within 7%, soft ones worst, but no intensity was compared with a measurement."}, "notes": ["By symmetry, the optical modes are 15Ag + 17B1g + 17B2g + 17B3g, seen in Raman spectra alone; 16B1u + 16B2u + 16B3u, seen in infrared spectra alone; and 15Au, seen in neither.", "Only a few kinds of bond are examined in naming a mode's motion, so it may also stretch others.", "The lines are at their harmonic, transverse frequencies. Stability away from Γ wasn't calculated. Intensities are areas, averaged over directions and for a mole of the formula as it's written. A relative one has the largest as 100, and is null where symmetry forbids the line. Brackets give the direction of the field that is absorbed. Only the main shares of the kinetic energy are given.", "Harmonic stretches of bonds to H lie several per cent above the real ones.", "The remaining notes are on the crystal's structure and ground state.", "The gap in r²SCAN is typically 20 to 30% too narrow, by our tests."], "caution": "Some of these results are doubtful; see the notes after them.", "values": {"infrared_active_lines": 48, "strongest_line_cm-1": 2507, "its_intensity_km_per_mol": 574, "total_intensity_km_per_mol": 5684, "highest_polar_longitudinal_frequency_cm-1": 2581, "lines": [{"frequency_cm-1": 55, "symmetry": "B2g", "relative_intensity": null, "raman_active": true, "kinetic_energy": "B 45%, K 27%, H 19%", "motion": "shifts BH₄ groups"}, {"frequency_cm-1": 64, "symmetry": "B3g", "relative_intensity": null, "raman_active": true, "kinetic_energy": "K 82%"}, {"frequency_cm-1": 65, "symmetry": "B1g", "relative_intensity": null, "raman_active": true, "kinetic_energy": "K 40%, B 32%"}, {"frequency_cm-1": 65, "symmetry": "B3u (∥ a)", "relative_intensity": 7, "raman_active": false, "kinetic_energy": "B 44%, K 32%, H 20%", "motion": "shifts BH₄ groups"}, {"frequency_cm-1": 77, "symmetry": "B1g", "relative_intensity": null, "raman_active": true, "kinetic_energy": "B 43%, K 40%, H 18%", "motion": "shifts BH₄ groups"}, {"frequency_cm-1": 81, "symmetry": "B1u (∥ c)", "relative_intensity": 9, "raman_active": false, "kinetic_energy": "K 59%, B 24%"}, {"frequency_cm-1": 99, "symmetry": "B2g", "relative_intensity": null, "raman_active": true, "kinetic_energy": "B 45%, K 28%, H 19%", "motion": "shifts BH₄ groups"}, {"frequency_cm-1": 109, "symmetry": "B3u (∥ a)", "relative_intensity": 4, "raman_active": false, "kinetic_energy": "B 39%, K 35%, H 18%"}, {"frequency_cm-1": 110, "symmetry": "B3g", "relative_intensity": null, "raman_active": true, "kinetic_energy": "B 46%, Al 35%, H 18%", "motion": "shifts BH₄ groups"}, {"frequency_cm-1": 115, "symmetry": "B1g", "relative_intensity": null, "raman_active": true, "kinetic_energy": "B 45%, H 19%, Al 18%", "motion": "shifts BH₄ groups"}, {"frequency_cm-1": 118, "symmetry": "B2u (∥ b)", "relative_intensity": 2, "raman_active": false, "kinetic_energy": "B 62%, H 25%", "motion": "shifts BH₄ groups"}, {"frequency_cm-1": 120, "symmetry": "B2u (∥ b)", "relative_intensity": 6, "raman_active": false, "kinetic_energy": "K 56%, B 23%"}, {"frequency_cm-1": 120, "symmetry": "B3g", "relative_intensity": null, "raman_active": true, "kinetic_energy": "B 55%, H 26%, K 18%", "motion": "shifts BH₄ groups"}, {"frequency_cm-1": 123, "symmetry": "B2g", "relative_intensity": null, "raman_active": true, "kinetic_energy": "K 43%, B 23%, Al 22%"}, {"frequency_cm-1": 137, "symmetry": "B1u (∥ c)", "relative_intensity": 1, "raman_active": false, "kinetic_energy": "B 60%, H 30%", "motion": "shifts BH₄ groups"}, {"frequency_cm-1": 159, "symmetry": "Ag", "relative_intensity": null, "raman_active": true, "kinetic_energy": "B 73%, H 27%", "motion": "shifts BH₄ groups"}, {"frequency_cm-1": 190, "symmetry": "Au", "relative_intensity": null, "raman_active": false, "kinetic_energy": "B 72%, H 28%", "motion": "shifts BH₄ groups"}, {"frequency_cm-1": 200, "symmetry": "B3u (∥ a)", "relative_intensity": 9, "raman_active": false, "kinetic_energy": "H 46%, B 41%"}, {"frequency_cm-1": 222, "symmetry": "Ag", "relative_intensity": null, "raman_active": true, "kinetic_energy": "B 63%, H 37%", "motion": "shifts BH₄ groups"}, {"frequency_cm-1": 228, "symmetry": "B1u (∥ c)", "relative_intensity": 5, "raman_active": false, "kinetic_energy": "H 58%, B 28%"}, {"frequency_cm-1": 231, "symmetry": "B3g", "relative_intensity": null, "raman_active": true, "kinetic_energy": "B 46%, H 43%", "motion": "shifts BH₄ groups"}, {"frequency_cm-1": 237, "symmetry": "Au", "relative_intensity": null, "raman_active": false, "kinetic_energy": "H 53%, B 47%", "motion": "shifts BH₄ groups"}, {"frequency_cm-1": 240, "symmetry": "B2u (∥ b)", "relative_intensity": 8, "raman_active": false, "kinetic_energy": "B 44%, Al 39%, H 17%"}, {"frequency_cm-1": 248, "symmetry": "B1g", "relative_intensity": null, "raman_active": true, "kinetic_energy": "H 65%, B 28%", "motion": "turns BH₄ groups"}, {"frequency_cm-1": 251, "symmetry": "Ag", "relative_intensity": null, "raman_active": true, "kinetic_energy": "H 99%", "motion": "turns BH₄ groups"}, {"frequency_cm-1": 253, "symmetry": "B2g", "relative_intensity": null, "raman_active": true, "kinetic_energy": "B 47%, Al 36%, H 17%", "motion": "shifts BH₄ groups"}, {"frequency_cm-1": 266, "symmetry": "Au", "relative_intensity": null, "raman_active": false, "kinetic_energy": "H 83%, B 17%", "motion": "turns BH₄ groups"}, {"frequency_cm-1": 298, "symmetry": "B1u (∥ c)", "relative_intensity": 2, "raman_active": false, "kinetic_energy": "H 70%, B 22%", "motion": "turns BH₄ groups"}, {"frequency_cm-1": 301, "symmetry": "B1g", "relative_intensity": null, "raman_active": true, "kinetic_energy": "H 65%, B 25%", "motion": "turns BH₄ groups"}, {"frequency_cm-1": 342, "symmetry": "B2u (∥ b)", "relative_intensity": 0, "raman_active": false, "kinetic_energy": "H 99%", "motion": "turns BH₄ groups"}, {"frequency_cm-1": 343, "symmetry": "B2g", "relative_intensity": null, "raman_active": true, "kinetic_energy": "H 97%", "motion": "turns BH₄ groups"}, {"frequency_cm-1": 346, "symmetry": "B3g", "relative_intensity": null, "raman_active": true, "kinetic_energy": "H 90%", "motion": "turns BH₄ groups"}, {"frequency_cm-1": 348, "symmetry": "B3u (∥ a)", "relative_intensity": 0, "raman_active": false, "kinetic_energy": "H 87%", "motion": "turns BH₄ groups"}, {"frequency_cm-1": 368, "symmetry": "B2u (∥ b)", "relative_intensity": 0, "raman_active": false, "kinetic_energy": "H 96%", "motion": "turns BH₄ groups"}, {"frequency_cm-1": 374, "symmetry": "B2g", "relative_intensity": null, "raman_active": true, "kinetic_energy": "H 97%", "motion": "turns BH₄ groups"}, {"frequency_cm-1": 429, "symmetry": "B2g", "relative_intensity": null, "raman_active": true, "kinetic_energy": "B 60%, H 22%, Al 18%", "motion": "shifts BH₄ groups"}, {"frequency_cm-1": 430, "symmetry": "B2u (∥ b)", "relative_intensity": 23, "raman_active": false, "kinetic_energy": "B 58%, H 23%, Al 19%", "motion": "shifts BH₄ groups"}, {"frequency_cm-1": 446, "symmetry": "B1u (∥ c)", "relative_intensity": 9, "raman_active": false, "kinetic_energy": "H 83%", "motion": "turns BH₄ groups"}, {"frequency_cm-1": 452, "symmetry": "B3u (∥ a)", "relative_intensity": 6, "raman_active": false, "kinetic_energy": "H 75%, Al 17%", "motion": "turns BH₄ groups"}, {"frequency_cm-1": 452, "symmetry": "B1g", "relative_intensity": null, "raman_active": true, "kinetic_energy": "H 83%", "motion": "turns BH₄ groups"}, {"frequency_cm-1": 460, "symmetry": "B3g", "relative_intensity": null, "raman_active": true, "kinetic_energy": "H 79%", "motion": "turns BH₄ groups"}, {"frequency_cm-1": 469, "symmetry": "Au", "relative_intensity": null, "raman_active": false, "kinetic_energy": "B 74%, H 26%", "motion": "shifts BH₄ groups"}, {"frequency_cm-1": 474, "symmetry": "Ag", "relative_intensity": null, "raman_active": true, "kinetic_energy": "B 74%, H 26%", "motion": "shifts BH₄ groups"}, {"frequency_cm-1": 500, "symmetry": "Au", "relative_intensity": null, "raman_active": false, "kinetic_energy": "H 83%, B 17%", "motion": "turns BH₄ groups"}, {"frequency_cm-1": 500, "symmetry": "B1u (∥ c)", "relative_intensity": 63, "raman_active": false, "kinetic_energy": "B 45%, Al 38%, H 17%", "motion": "shifts BH₄ groups"}, {"frequency_cm-1": 501, "symmetry": "Ag", "relative_intensity": null, "raman_active": true, "kinetic_energy": "H 82%, B 18%", "motion": "turns BH₄ groups"}, {"frequency_cm-1": 502, "symmetry": "B3g", "relative_intensity": null, "raman_active": true, "kinetic_energy": "B 44%, Al 37%, H 18%", "motion": "shifts BH₄ groups"}, {"frequency_cm-1": 509, "symmetry": "B3u (∥ a)", "relative_intensity": 58, "raman_active": false, "kinetic_energy": "B 43%, Al 37%, H 20%"}, {"frequency_cm-1": 525, "symmetry": "B1g", "relative_intensity": null, "raman_active": true, "kinetic_energy": "B 43%, Al 40%, H 17%"}, {"frequency_cm-1": 632, "symmetry": "B1g", "relative_intensity": null, "raman_active": true, "kinetic_energy": "H 89%", "motion": "turns BH₄ groups"}, {"frequency_cm-1": 638, "symmetry": "B1u (∥ c)", "relative_intensity": 0, "raman_active": false, "kinetic_energy": "H 88%", "motion": "turns BH₄ groups"}, {"frequency_cm-1": 641, "symmetry": "Au", "relative_intensity": null, "raman_active": false, "kinetic_energy": "H 90%", "motion": "turns BH₄ groups"}, {"frequency_cm-1": 643, "symmetry": "Ag", "relative_intensity": null, "raman_active": true, "kinetic_energy": "H 91%", "motion": "turns BH₄ groups"}, {"frequency_cm-1": 651, "symmetry": "B3u (∥ a)", "relative_intensity": 0, "raman_active": false, "kinetic_energy": "H 89%", "motion": "turns BH₄ groups"}, {"frequency_cm-1": 654, "symmetry": "B3g", "relative_intensity": null, "raman_active": true, "kinetic_energy": "H 87%", "motion": "turns BH₄ groups"}, {"frequency_cm-1": 699, "symmetry": "B2u (∥ b)", "relative_intensity": 0, "raman_active": false, "kinetic_energy": "H 88%", "motion": "turns BH₄ groups"}, {"frequency_cm-1": 701, "symmetry": "B2g", "relative_intensity": null, "raman_active": true, "kinetic_energy": "H 87%", "motion": "turns BH₄ groups"}, {"frequency_cm-1": 985, "symmetry": "B2u (∥ b)", "relative_intensity": 0, "raman_active": false, "kinetic_energy": "H 84%, B 16%", "motion": "bends BH₄ groups"}, {"frequency_cm-1": 987, "symmetry": "B2g", "relative_intensity": null, "raman_active": true, "kinetic_energy": "H 84%, B 16%", "motion": "bends BH₄ groups"}, {"frequency_cm-1": 992, "symmetry": "B3u (∥ a)", "relative_intensity": 3, "raman_active": false, "kinetic_energy": "H 85%, B 15%", "motion": "bends BH₄ groups"}, {"frequency_cm-1": 996, "symmetry": "B3g", "relative_intensity": null, "raman_active": true, "kinetic_energy": "H 85%, B 15%", "motion": "bends BH₄ groups"}, {"frequency_cm-1": 996, "symmetry": "B1u (∥ c)", "relative_intensity": 2, "raman_active": false, "kinetic_energy": "H 85%, B 15%", "motion": "bends BH₄ groups"}, {"frequency_cm-1": 999, "symmetry": "B1g", "relative_intensity": null, "raman_active": true, "kinetic_energy": "H 85%, B 15%", "motion": "bends BH₄ groups"}, {"frequency_cm-1": 999, "symmetry": "Au", "relative_intensity": null, "raman_active": false, "kinetic_energy": "H 85%", "motion": "bends BH₄ groups"}, {"frequency_cm-1": 1003, "symmetry": "Ag", "relative_intensity": null, "raman_active": true, "kinetic_energy": "H 85%", "motion": "bends BH₄ groups"}, {"frequency_cm-1": 1150, "symmetry": "B2u (∥ b)", "relative_intensity": 11, "raman_active": false, "kinetic_energy": "H 86%", "motion": "bends BH₄ groups"}, {"frequency_cm-1": 1156, "symmetry": "B3g", "relative_intensity": null, "raman_active": true, "kinetic_energy": "H 86%", "motion": "bends BH₄ groups"}, {"frequency_cm-1": 1156, "symmetry": "B1g", "relative_intensity": null, "raman_active": true, "kinetic_energy": "H 86%", "motion": "bends BH₄ groups"}, {"frequency_cm-1": 1158, "symmetry": "B3u (∥ a)", "relative_intensity": 21, "raman_active": false, "kinetic_energy": "H 87%", "motion": "bends BH₄ groups"}, {"frequency_cm-1": 1158, "symmetry": "B2g", "relative_intensity": null, "raman_active": true, "kinetic_energy": "H 86%", "motion": "bends BH₄ groups"}, {"frequency_cm-1": 1163, "symmetry": "B1u (∥ c)", "relative_intensity": 27, "raman_active": false, "kinetic_energy": "H 87%", "motion": "bends BH₄ groups"}, {"frequency_cm-1": 1168, "symmetry": "Au", "relative_intensity": null, "raman_active": false, "kinetic_energy": "H 94%", "motion": "bends BH₄ groups"}, {"frequency_cm-1": 1172, "symmetry": "Ag", "relative_intensity": null, "raman_active": true, "kinetic_energy": "H 94%", "motion": "bends BH₄ groups"}, {"frequency_cm-1": 1173, "symmetry": "Au", "relative_intensity": null, "raman_active": false, "kinetic_energy": "H 95%", "motion": "bends BH₄ groups"}, {"frequency_cm-1": 1175, "symmetry": "Ag", "relative_intensity": null, "raman_active": true, "kinetic_energy": "H 95%", "motion": "bends BH₄ groups"}, {"frequency_cm-1": 1180, "symmetry": "B1g", "relative_intensity": null, "raman_active": true, "kinetic_energy": "H 100%", "motion": "bends BH₄ groups"}, {"frequency_cm-1": 1182, "symmetry": "B1u (∥ c)", "relative_intensity": 0, "raman_active": false, "kinetic_energy": "H 100%", "motion": "bends BH₄ groups"}, {"frequency_cm-1": 1188, "symmetry": "B3u (∥ a)", "relative_intensity": 0, "raman_active": false, "kinetic_energy": "H 100%", "motion": "bends BH₄ groups"}, {"frequency_cm-1": 1189, "symmetry": "B3g", "relative_intensity": null, "raman_active": true, "kinetic_energy": "H 100%", "motion": "bends BH₄ groups"}, {"frequency_cm-1": 1192, "symmetry": "B2g", "relative_intensity": null, "raman_active": true, "kinetic_energy": "H 100%", "motion": "bends BH₄ groups"}, {"frequency_cm-1": 1195, "symmetry": "B2u (∥ b)", "relative_intensity": 0, "raman_active": false, "kinetic_energy": "H 100%", "motion": "bends BH₄ groups"}, {"frequency_cm-1": 1266, "symmetry": "B1g", "relative_intensity": null, "raman_active": true, "kinetic_energy": "H 92%", "motion": "bends BH₄ groups"}, {"frequency_cm-1": 1267, "symmetry": "B1u (∥ c)", "relative_intensity": 0, "raman_active": false, "kinetic_energy": "H 92%", "motion": "bends BH₄ groups"}, {"frequency_cm-1": 1268, "symmetry": "Ag", "relative_intensity": null, "raman_active": true, "kinetic_energy": "H 92%", "motion": "bends BH₄ groups"}, {"frequency_cm-1": 1269, "symmetry": "Au", "relative_intensity": null, "raman_active": false, "kinetic_energy": "H 92%", "motion": "bends BH₄ groups"}, {"frequency_cm-1": 1270, "symmetry": "B3u (∥ a)", "relative_intensity": 0, "raman_active": false, "kinetic_energy": "H 92%", "motion": "bends BH₄ groups"}, {"frequency_cm-1": 1273, "symmetry": "B3g", "relative_intensity": null, "raman_active": true, "kinetic_energy": "H 92%", "motion": "bends BH₄ groups"}, {"frequency_cm-1": 1301, "symmetry": "B2u (∥ b)", "relative_intensity": 8, "raman_active": false, "kinetic_energy": "H 90%", "motion": "bends BH₄ groups"}, {"frequency_cm-1": 1302, "symmetry": "B2g", "relative_intensity": null, "raman_active": true, "kinetic_energy": "H 91%", "motion": "bends BH₄ groups"}, {"frequency_cm-1": 1439, "symmetry": "B2u (∥ b)", "relative_intensity": 15, "raman_active": false, "kinetic_energy": "H 98%", "motion": "bends BH₄ groups"}, {"frequency_cm-1": 1445, "symmetry": "B2g", "relative_intensity": null, "raman_active": true, "kinetic_energy": "H 97%", "motion": "bends BH₄ groups"}, {"frequency_cm-1": 1445, "symmetry": "B3u (∥ a)", "relative_intensity": 44, "raman_active": false, "kinetic_energy": "H 97%", "motion": "bends BH₄ groups"}, {"frequency_cm-1": 1447, "symmetry": "B3g", "relative_intensity": null, "raman_active": true, "kinetic_energy": "H 97%", "motion": "bends BH₄ groups"}, {"frequency_cm-1": 1447, "symmetry": "B1u (∥ c)", "relative_intensity": 45, "raman_active": false, "kinetic_energy": "H 97%", "motion": "bends BH₄ groups"}, {"frequency_cm-1": 1450, "symmetry": "B1g", "relative_intensity": null, "raman_active": true, "kinetic_energy": "H 97%", "motion": "bends BH₄ groups"}, {"frequency_cm-1": 1468, "symmetry": "Au", "relative_intensity": null, "raman_active": false, "kinetic_energy": "H 98%", "motion": "bends BH₄ groups"}, {"frequency_cm-1": 1471, "symmetry": "Ag", "relative_intensity": null, "raman_active": true, "kinetic_energy": "H 98%", "motion": "bends BH₄ groups"}, {"frequency_cm-1": 2233, "symmetry": "B3u (∥ a)", "relative_intensity": 98, "raman_active": false, "kinetic_energy": "H 95%", "motion": "stretches B–H"}, {"frequency_cm-1": 2234, "symmetry": "B1u (∥ c)", "relative_intensity": 92, "raman_active": false, "kinetic_energy": "H 95%", "motion": "stretches B–H"}, {"frequency_cm-1": 2234, "symmetry": "B3g", "relative_intensity": null, "raman_active": true, "kinetic_energy": "H 95%", "motion": "stretches B–H"}, {"frequency_cm-1": 2235, "symmetry": "B1g", "relative_intensity": null, "raman_active": true, "kinetic_energy": "H 95%", "motion": "stretches B–H"}, {"frequency_cm-1": 2283, "symmetry": "B2u (∥ b)", "relative_intensity": 15, "raman_active": false, "kinetic_energy": "H 97%", "motion": "stretches B–H"}, {"frequency_cm-1": 2284, "symmetry": "B2g", "relative_intensity": null, "raman_active": true, "kinetic_energy": "H 97%", "motion": "stretches B–H"}, {"frequency_cm-1": 2308, "symmetry": "Ag", "relative_intensity": null, "raman_active": true, "kinetic_energy": "H 94%", "motion": "stretches B–H"}, {"frequency_cm-1": 2312, "symmetry": "Au", "relative_intensity": null, "raman_active": false, "kinetic_energy": "H 95%", "motion": "stretches B–H"}, {"frequency_cm-1": 2326, "symmetry": "Ag", "relative_intensity": null, "raman_active": true, "kinetic_energy": "H 95%", "motion": "stretches B–H"}, {"frequency_cm-1": 2327, "symmetry": "Au", "relative_intensity": null, "raman_active": false, "kinetic_energy": "H 95%", "motion": "stretches B–H"}, {"frequency_cm-1": 2327, "symmetry": "B1g", "relative_intensity": null, "raman_active": true, "kinetic_energy": "H 93%", "motion": "stretches B–H"}, {"frequency_cm-1": 2329, "symmetry": "B1u (∥ c)", "relative_intensity": 14, "raman_active": false, "kinetic_energy": "H 93%", "motion": "stretches B–H"}, {"frequency_cm-1": 2332, "symmetry": "B3u (∥ a)", "relative_intensity": 4, "raman_active": false, "kinetic_energy": "H 93%", "motion": "stretches B–H antisymmetrically"}, {"frequency_cm-1": 2334, "symmetry": "B3g", "relative_intensity": null, "raman_active": true, "kinetic_energy": "H 93%", "motion": "stretches B–H antisymmetrically"}, {"frequency_cm-1": 2375, "symmetry": "B2u (∥ b)", "relative_intensity": 62, "raman_active": false, "kinetic_energy": "H 91%", "motion": "stretches B–H antisymmetrically"}, {"frequency_cm-1": 2380, "symmetry": "B2g", "relative_intensity": null, "raman_active": true, "kinetic_energy": "H 91%", "motion": "stretches B–H antisymmetrically"}, {"frequency_cm-1": 2501, "symmetry": "B2u (∥ b)", "relative_intensity": 23, "raman_active": false, "kinetic_energy": "H 95%", "motion": "stretches B–H"}, {"frequency_cm-1": 2507, "symmetry": "B3u (∥ a)", "relative_intensity": 100, "raman_active": false, "kinetic_energy": "H 95%", "motion": "stretches B–H"}, {"frequency_cm-1": 2508, "symmetry": "B1u (∥ c)", "relative_intensity": 29, "raman_active": false, "kinetic_energy": "H 95%", "motion": "stretches B–H"}, {"frequency_cm-1": 2509, "symmetry": "B3g", "relative_intensity": null, "raman_active": true, "kinetic_energy": "H 95%", "motion": "stretches B–H"}, {"frequency_cm-1": 2509, "symmetry": "B1g", "relative_intensity": null, "raman_active": true, "kinetic_energy": "H 95%", "motion": "stretches B–H"}, {"frequency_cm-1": 2513, "symmetry": "B2g", "relative_intensity": null, "raman_active": true, "kinetic_energy": "H 95%", "motion": "stretches B–H"}, {"frequency_cm-1": 2515, "symmetry": "Au", "relative_intensity": null, "raman_active": false, "kinetic_energy": "H 94%", "motion": "stretches B–H"}, {"frequency_cm-1": 2524, "symmetry": "Ag", "relative_intensity": null, "raman_active": true, "kinetic_energy": "H 95%", "motion": "stretches B–H"}, {"frequency_cm-1": 2565, "symmetry": "B3u (∥ a)", "relative_intensity": 69, "raman_active": false, "kinetic_energy": "H 89%", "motion": "stretches B–H antisymmetrically"}, {"frequency_cm-1": 2570, "symmetry": "B1u (∥ c)", "relative_intensity": 95, "raman_active": false, "kinetic_energy": "H 89%", "motion": "stretches B–H antisymmetrically"}, {"frequency_cm-1": 2574, "symmetry": "B2g", "relative_intensity": null, "raman_active": true, "kinetic_energy": "H 89%", "motion": "stretches B–H antisymmetrically"}, {"frequency_cm-1": 2574, "symmetry": "B2u (∥ b)", "relative_intensity": 0, "raman_active": false, "kinetic_energy": "H 89%", "motion": "stretches B–H antisymmetrically"}, {"frequency_cm-1": 2575, "symmetry": "Ag", "relative_intensity": null, "raman_active": true, "kinetic_energy": "H 89%", "motion": "stretches B–H antisymmetrically"}, {"frequency_cm-1": 2583, "symmetry": "B3g", "relative_intensity": null, "raman_active": true, "kinetic_energy": "H 89%", "motion": "stretches B–H antisymmetrically"}, {"frequency_cm-1": 2585, "symmetry": "B1g", "relative_intensity": null, "raman_active": true, "kinetic_energy": "H 89%", "motion": "stretches B–H antisymmetrically"}, {"frequency_cm-1": 2585, "symmetry": "Au", "relative_intensity": null, "raman_active": false, "kinetic_energy": "H 89%", "motion": "stretches B–H antisymmetrically"}]}, "structure": {"origin_choice": 2, "cell": {"a": 9.733, "b": 12.135, "c": 14.653}, "sites": [["K", "8a", 0.125, 0.125, 0.125], ["Al", "8b", 0.125, 0.125, 0.625], ["B", "32h", 0.0233, 0.3074, 0.9774], ["H", "32h", 0.0149, 0.0469, 0.8049], ["H", "32h", 0.013, 0.3437, 0.7914], ["H", "32h", 0.0535, 0.0003, 0.6787], ["H", "32h", 0.1116, 0.279, 0.2909]], "relaxed_in": "r²SCAN", "starting_structure": "a calculated one from the Materials Project"}, "ground_state": {"method": "r²SCAN", "program": "dft", "energy_above_hull_meV_per_atom": 0, "magnetic_order": "none"}, "notes_on_the_results": {"notes": ["The second strongest line, at 2233 cm⁻¹, is 98% as strong as the strongest, so a small error could make them change places.", "The Born charges, as means over directions and each element's atoms, are 1.24 for K, 2.19 for Al, 0.17 for B and −0.26 for H. A line's dipole needn't follow from the mean Born charges, since their principal values run from 1.45 to 2.63 for Al and from −0.61 to −0.06 for H.", "The polar mode at 65 cm⁻¹ is so soft that a small error in the forces would move it far.", "The lowest vibration at Γ, at 55 cm⁻¹, is too near zero to tell whether the crystal would distort."]}, "run_times": {"this_property": ["r²SCAN DFPT Γ-point phonons, permittivity and Born charges with their ground state (44 atoms, 3×3×3 k-mesh, further k-points of its own for the field's response): 38 s on 16 vCPUs (AMD EPYC)."]}}